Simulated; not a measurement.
{"formula": "AgZn2InTe4", "space_group": "I-42m", "property": "refractive index and optical absorption", "method": {"name": "r²SCAN+rVV10 by independent particles, moved to HSE06's gap, without excitons, local fields, phonons or spin–orbit coupling", "program": "dft", "known_error": "In our tests on 54 crystals with direct gaps over 1.2 eV, it missed the refractive index measured below the gap by 3% on average, while Abbe numbers were about a quarter too high, and absorption near the edge was often only half the measured."}, "notes": ["If p, d or f levels of Te form a band edge, spin–orbit coupling mixes them, which can shrink the spread between polarisations.", "The onsets share the error of HSE06's gap. In our tests on 80 compounds of Cu or Ag, HSE06 missed the measured gap by 0.35 eV on average, and was usually too narrow.", "The remaining notes are on the crystal's structure and ground state.", "r²SCAN+rVV10 puts Cu's and Ag's filled d levels too high, so such a compound's gap is typically 0.6 to 1.1 eV too narrow, and can close.", "With spin–orbit coupling a gap in r²SCAN+rVV10 is usually too narrow, so it needn't be nearer the real one than the gap without."], "caution": "Some of these results are doubtful; see the notes after them.", "values": {"refractive_index_at_long_wavelengths": 2.86, "electronic_permittivity": 8.2, "refractive_index_at_589_nm": 3.3, "refractive_index_at_589_nm_by_polarisation": {"across c": 3.29, "along c": 3.32}, "birefringence_at_long_wavelengths": 0.006, "birefringence_at_589_nm": 0.034, "abbe_number": null, "onset_of_direct_absorption_at_1_per_μm_eV": 1.59, "onset_above_band_gap_eV": 0.06, "onset_of_direct_absorption_at_10_per_μm_eV": 2.52, "direct_absorption_at_589_nm_per_μm": 4.8, "efficiency_of_an_ideal_solar_cell_0.5_μm_thick_by_direct_absorption_percent": 29.0}, "structure": {"cell": {"a": 6.259, "c": 12.528}, "sites": [["Ag", "2a", 0, 0, 0], ["Zn", "4d", 0, 0.5, 0.25], ["In", "2b", 0, 0, 0.5], ["Te", "8i", 0.2472, 0.2472, 0.1335]], "relaxed_in": "r²SCAN+rVV10", "starting_structure": "a calculated one from the Materials Project"}, "ground_state": {"method": "r²SCAN+rVV10", "program": "dft", "energy_above_hull_meV_per_atom": 10, "magnetic_order": "none"}, "notes_on_the_results": {"notes": ["Every transition is moved up by 0.45 eV, which makes the least direct gap 1.53 eV, as in HSE06. That is also its band gap.", "The transition across r²SCAN+rVV10's least direct gap, at Γ, is allowed: its Kane energy 2|p|²/m is 7.4 eV, as a mean over polarisations (11 across c and 0.00 along c). That is summed over the 2 transitions within about 0.03 eV of the lowest. Another strong transition lies only 0.11 eV higher, and isn't counted.", "Some polarisation reaches 1 per μm at 1.56 eV, and at 1.67 eV all of them do, a spread of 0.11 eV. By axis, it is first reached at 1.56 eV across c and 1.67 eV along c.", "Up to 9 eV, the mean ε₂, smoothed, has peaks of 8.6 at 2.9 eV, 13 at 4.8 eV and 13 at 5.4 eV.", "Light of 589 nm lies above the direct gap, so the index there is the real part of a complex one, which we haven't tested and which can change fast with the wavelength. The mean index rises by 0.4166 from 656 to 486 nm, for an Abbe number of 5.5, which doesn't count, since the crystal absorbs at or near those wavelengths.", "Sunlight (AM1.5G) offers 27.9 mA/cm² above the band gap of 1.53 eV, of which a film 500 nm thick on a mirror, with no reflection at its front, absorbs 25.6. With only the radiative loss of a perfect absorber with that gap, a film's efficiency would be 29.0%.", "Spin–orbit coupling, which is left out, narrows the least direct gap by 0.28 eV, and may move the onsets by as much. The absorption at 589 nm could then be much stronger."]}, "run_times": {"this_property": ["HSE06 single point with band energies (8 atoms, 75 k-points, bands at 3 k-points): 47 s on 16 vCPUs (AMD EPYC).", "r²SCAN+rVV10 single point with independent-particle optics, 2 runs (8 atoms, 75 k-points): 53 s (1 k-point for the optics, 14 empty bands) and 3.6 min (44 empty bands) on 4 vCPUs (Intel Xeon).", "Together these used 30 vCPU-minutes."]}}